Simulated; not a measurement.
{"formula": "Co3O2(BO3)", "space_group": "Pbam", "property": "electronic permittivity and Born charges", "method": {"name": "HSE06 perturbation theory, with the ions held, on the structure from r²SCAN+U (U = 2.3 eV on Co), in its magnetic order", "program": "dft", "known_error": "In our tests of HSE06 on 15 magnetic insulators, beside four in which it gave no value or didn't finish, the electronic permittivity was typically 6% from the measured one, and no crystal's mean error was much over 10%, except in two compounds of Eu, whose values were 20 and 51% too high."}, "notes": ["The indices and the reflectance, at normal incidence, hold well below the gap and above the vibrations, and the polarisability is by Clausius and Mossotti's relation. A single permittivity is a mean over directions, and the single index and the reflectance follow from the mean electronic permittivity. The principal indices are listed lowest first, and the birefringence is their spread.", "Tensors have x along a and y in the plane of a and b, and a Born tensor is that of the atom at its site's listed position, with a row for each direction of the field. An element's sites are numbered in the structure's order.", "The structure's stability wasn't tested in HSE06.", "The remaining notes are on the crystal's structure and ground state.", "In our tests on oxides, the gap in r²SCAN with a U missed measured ones by 0.5 eV on average, and was about as often too wide as too narrow.", "r²SCAN+U can choose the wrong magnetic order, or give one to a crystal that really has none."], "structure": {"cell": {"a": 9.318, "b": 12.009, "c": 2.962}, "sites": [["Co", "2a", 0, 0, 0], ["Co", "2d", 0, 0.5, 0.5], ["Co", "4g", 0.2428, 0.3878, 0], ["Co", "4h", 0.0029, 0.7762, 0.5], ["B", "4g", 0.235, 0.6394, 0], ["O", "4g", 0.1189, 0.1415, 0], ["O", "4g", 0.1586, 0.5403, 0], ["O", "4g", 0.1608, 0.7388, 0], ["O", "4h", 0.1165, 0.3585, 0.5], ["O", "4h", 0.1249, 0.9194, 0.5]], "relaxed_in": "r²SCAN+U (U = 2.3 eV on Co)", "starting_structure": "a measured one from the Crystallography Open Database"}, "values": {"electronic_permittivity": 4.81, "refractive_index": 2.19, "principal_refractive_indices": [2.122, 2.205, 2.25], "birefringence": 0.128, "reflectance_below_the_gap": 0.14, "electronic_polarisability_Å3_per_formula_unit": 11.1, "electronic_permittivity_tensor": [[4.86, 0, 0], [0, 4.5, 0], [0, 0, 5.06]], "born_charges_e": [{"site": "Co1", "mean": 2.44, "tensor": [[2.62, -0.28, 0], [-0.32, 2.38, 0], [0, 0, 2.32]]}, {"site": "Co2", "mean": 2.24, "tensor": [[2.86, -0.55, 0], [-0.23, 1.92, 0], [0, 0, 1.94]]}, {"site": "Co3", "mean": 2.7, "tensor": [[2.06, -0.38, 0], [-0.36, 2.32, 0], [0, 0, 3.72]]}, {"site": "Co4", "mean": 2.24, "tensor": [[2.59, 0.32, 0], [0.18, 2.24, 0], [0, 0, 1.9]]}, {"site": "B", "mean": 2.34, "tensor": [[2.81, -0.08, 0], [0.19, 3.43, 0], [0, 0, 0.8]]}, {"site": "O1", "mean": -1.93, "tensor": [[-2.7, -0.03, 0], [0.13, -1.73, 0], [0, 0, -1.35]]}, {"site": "O2", "mean": -1.88, "tensor": [[-1.69, -0.24, 0], [-0.52, -2.8, 0], [0, 0, -1.14]]}, {"site": "O3", "mean": -1.89, "tensor": [[-1.8, 0.34, 0], [0.3, -2.74, 0], [0, 0, -1.13]]}, {"site": "O4", "mean": -1.82, "tensor": [[-1.82, -0.13, 0], [-0.15, -1.5, 0], [0, 0, -2.13]]}, {"site": "O5", "mean": -2.12, "tensor": [[-2.19, 0.27, 0], [0.32, -1.37, 0], [0, 0, -2.81]]}]}, "ground_state": {"method": "r²SCAN+U", "program": "dft", "energy_above_hull_meV_per_atom": 27, "magnetic_order": "ferrimagnetic"}, "run_times": {"this_property": ["HSE06 single point (36 atoms, 12 k-points, spin-polarised): 9.9 min on 16 vCPUs (AMD EPYC).", "HSE06 DFPT permittivity and Born charges with their ground state (36 atoms, 12 k-points, further k-points of its own for the field's response, spin-polarised): 15 min on 32 vCPUs (AMD EPYC).", "Together these used 11 vCPU-hours."]}}